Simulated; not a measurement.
{"formula": "Rh4Ge3As", "space_group": "Pm", "property": "relaxed structure and formation energy", "method": {"name": "r²SCAN", "program": "dft", "known_error": "On alloys and other crystals with few anions or none in our tests, it missed measured formation enthalpies by 0.05 eV per atom and volumes by 1.5% on average. Its competing phases and elements may have used any of our builds. Put on one zero, their energies agreed within 0.13 meV per atom in nine of ten, but about one magnetic run in fifty ended in another state."}, "notes": ["A learned potential took the relaxation's first steps, and DFT finished it. No distortion of lower symmetry was looked for, except any that an order of spins or orbitals brings, so the crystal may be unstable against one.", "The hull is built from a list of measured and predicted phases of these elements, in the same method. Most of those were relaxed by a learned potential and then loosely by DFT, which in a few left the potential's cell as it was.", "In our tests the cohesive energies of 22 transition metals missed by 0.4 eV per atom on average, and a compound carries its elements' errors in proportion.", "The states at the Fermi level are averaged over about 0.1 eV.", "A label such as Rh1 counts that element's sites, in the structure's order.", "The formation energy is relative to fcc Rh, diamond Ge and black As (not its usual form).", "Our list of phases has no other structure of this formula, so none was compared."], "structure": {"cell": {"a": 5.601, "b": 3.443, "c": 6.315, "beta": 89.95}, "sites": [["Rh", "1a", 0, 0, 0], ["Rh", "1a", 0.496, 0, 0.9062], ["Rh", "1b", 0.0004, 0.5, 0.4087], ["Rh", "1b", 0.4976, 0.5, 0.5043], ["Ge", "1a", 0.3103, 0, 0.2759], ["Ge", "1a", 0.8004, 0, 0.6275], ["Ge", "1b", 0.6871, 0.5, 0.1336], ["As", "1b", 0.186, 0.5, 0.7772]], "relaxed_in": "r²SCAN", "before_relaxation": {"source": "a calculated one from the Open Quantum Materials Database", "space_group": "Pm", "cell": {"a": 5.66, "b": 3.45, "c": 6.397, "beta": 90.03}, "sites": [["Rh", "1a", 0, 0, 0], ["Rh", "1a", 0.496, 0, 0.9049], ["Rh", "1b", 0.0048, 0.5, 0.4086], ["Rh", "1b", 0.502, 0.5, 0.504], ["Ge", "1a", 0.3116, 0, 0.2742], ["Ge", "1a", 0.8031, 0, 0.6296], ["Ge", "1b", 0.6901, 0.5, 0.1353], ["As", "1b", 0.1905, 0.5, 0.7759]]}}, "values": {"formation_energy_eV_per_atom": -0.584, "energy_above_hull_meV_per_atom": 0, "cohesive_energy_eV_per_atom": 5.12, "band_gap_eV": 0.0, "states_at_fermi_level_per_eV_per_atom": 0.27, "unenhanced_sommerfeld_coefficient_mJ_per_K2_per_mol_of_atoms": 0.64, "density_g_per_cm3": 9.61, "volume_Å3_per_atom": 15.22, "magnetic_order": "none", "dimensions_of_bonding": 3, "is_polar": true, "nearest_neighbours_Å": {"Rh–As": 2.45, "Rh–Ge": 2.45}, "neighbours": {"Rh1": "2 As at 2.45 Å, 4 Ge (1 at 2.46, 2 at 2.60 and 1 at 2.61 Å) and 4 Rh (1 at 2.84, 1 at 2.88 and 2 at 3.10 Å)", "Rh2": "4 Ge (1 at 2.45, 2 at 2.48 and 1 at 2.56 Å), 2 As at 2.58 Å and 4 Rh (1 at 2.84, 1 at 2.88 and 2 at 3.07 Å)", "Rh3 and Rh4": "5 Ge at 2.47 to 2.58 Å, 1 As at 2.45 to 2.55 Å and 4 Rh at 2.85 to 3.10 Å", "Ge1 and Ge3": "6 Rh at 2.46 to 2.60 Å and 2 Ge at 2.87 Å", "Ge2": "6 Rh at 2.45 to 2.61 Å and 2 As at 2.92 Å", "As": "6 Rh (3 at 2.45, 1 at 2.55 and 2 at 2.58 Å) and 2 Ge at 2.92 Å [distorted AsRh₆ trigonal prism]"}, "lowest_mixture_of_other_formulas": [{"formula": "RhGe", "space_group": "Pnma", "share_of_atoms": 0.5, "formation_energy_eV_per_atom": -0.558, "structure_is_from": "the Materials Project"}, {"formula": "Rh2GeAs", "space_group": "Pmc2_1", "share_of_atoms": 0.5, "formation_energy_eV_per_atom": -0.599, "structure_is_from": "OQMD"}], "energy_above_that_mixture_meV_per_atom": -5}, "notes_on_the_results": {"notes": ["The relaxed crystal is itself among the listed phases, one from OQMD.", "No lower state came from starting with parallel spins."]}, "run_times": {"relaxation_and_ground_state": ["The learned potential PET-MAD, first guess at the structure, which DFT may not use (8 atoms): 11 s on 4 vCPUs (Intel Xeon).", "r²SCAN single point, 4 runs (8 atoms): from 18 s (80 k-points, spin-polarised) to 35 s (240 k-points, spin-polarised, light settings) on 4 vCPUs (AMD EPYC), summing to 1.7 min.", "r²SCAN single point (8 atoms, 672 k-points): 12 s on 16 vCPUs (AMD EPYC).", "r²SCAN relaxation (8 atoms, 320 k-points, 8 steps): 17 s on 16 vCPUs (AMD EPYC).", "r²SCAN single point with band energies (8 atoms, 360 k-points, bands at 492 k-points): 21 s on 16 vCPUs (AMD EPYC).", "Together these used 21 vCPU-minutes."]}}